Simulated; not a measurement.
{"formula": "CaBiO3", "space_group": "P2_1/c", "property": "electric field gradients and quadrupole couplings", "method": {"name": "r²SCAN", "program": "dft", "known_error": "In our tests on 74 crystals, 83 quadrupole couplings of various elements lay typically 10% from the measured ones, and within 25% four times in five, though small ones can be far off."}, "notes": ["The gradients are for atoms at rest. Vzz is the tensor's principal value of largest size. A coupling is the size of eQVzz/h, for the isotope's tabulated quadrupole moment Q (Stone, IAEA, INDC(NDS)-0833, 2021, and for Bi arXiv:2503.19488). A site's number counts its element's sites in the structure's order. The gradients are calculated with harder PAW data than usual, which can change the gradients at elements other than Bi by about a tenth.", "Spin–orbit coupling is left out, which can move the gradients at and beside Bi. In our tests it moved some heavy elements' by next to nothing, and Bi's in Bi₂Se₃ by over half.", "The remaining notes are on the crystal's structure and ground state.", "With spin–orbit coupling a gap in r²SCAN is usually too narrow, so it needn't be nearer the real one than the gap without."], "caution": "Some of these results are doubtful; see the notes after them.", "values": {"sites": {"Ca": {"Vzz_1e21_V_per_m2": -3.44, "asymmetry": 0.66, "isotope": "43Ca", "quadrupole_coupling_size_MHz": 3.39, "highest_NQR_line_MHz": 0.693}, "Bi1": {"Vzz_1e21_V_per_m2": 8.48, "asymmetry": 0.63, "Vzz_axis": "at 68° to its shortest bond (to O)", "isotope": "209Bi", "quadrupole_coupling_size_MHz": 86.5, "highest_NQR_line_MHz": 14.0}, "Bi2": {"Vzz_1e21_V_per_m2": 5.88, "asymmetry": 0.93, "Vzz_axis": "at 73° to its shortest bond (to O)", "isotope": "209Bi", "quadrupole_coupling_size_MHz": 60.0, "highest_NQR_line_MHz": 9.27}, "O1": {"Vzz_1e21_V_per_m2": 10.5, "asymmetry": 0.07, "isotope": "17O", "quadrupole_coupling_size_MHz": 6.48, "highest_NQR_line_MHz": 1.94}, "O2": {"Vzz_1e21_V_per_m2": 9.88, "asymmetry": 0.03, "isotope": "17O", "quadrupole_coupling_size_MHz": 6.12, "highest_NQR_line_MHz": 1.84}, "O3": {"Vzz_1e21_V_per_m2": 9.77, "asymmetry": 0.2, "isotope": "17O", "quadrupole_coupling_size_MHz": 6.05, "highest_NQR_line_MHz": 1.8}}}, "structure": {"cell": {"a": 5.744, "b": 6.015, "c": 10.077, "beta": 124.39}, "sites": [["Ca", "4e", 0.2279, 0.0564, 0.7441], ["Bi", "2a", 0, 0, 0], ["Bi", "2d", 0.5, 0, 0.5], ["O", "4e", 0.1397, 0.1802, 0.44], ["O", "4e", 0.2458, 0.7087, 0.4211], ["O", "4e", 0.3968, 0.0694, 0.2649]], "relaxed_in": "r²SCAN", "starting_structure": "a calculated one from the Materials Project"}, "ground_state": {"method": "r²SCAN", "program": "dft", "energy_above_hull_meV_per_atom": 20, "magnetic_order": "none"}, "notes_on_the_results": {"notes": ["By Löwdin's projections, Bi1's p orbital along the axis of Vzz holds 0.53 electrons, and the two across it 0.54 each on average; Bi2's p orbital along the axis of Vzz holds 0.57 electrons, and the two across it 0.58 each on average. These counts move charge from anions to cations, so they compare only between sites with like neighbours, and to about 0.03 electron. So small an imbalance says little about the gradient.", "Where the asymmetry is near 1, Vzz's sign and axis say little.", "The remaining notes are on the crystal's structure and ground state.", "The crystal lies 20 meV per atom above another structure of this formula, one from OQMD in space group R3.", "At its size, the gap in r²SCAN is typically 20 to 40% too narrow, by our tests, and can be under half the real one."]}, "run_times": {"this_property": ["r²SCAN single point with electric field gradients (20 atoms, 140 k-points, 800 eV cutoff): 28 s on 16 vCPUs (AMD EPYC).", "r²SCAN single point (20 atoms, 140 k-points): 17 s on 16 vCPUs (AMD EPYC).", "Together these used 12 vCPU-minutes."]}}